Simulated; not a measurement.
{"formula": "Cu3VTe4", "space_group": "P-43m", "property": "surface energy and band edges", "of": {"face": "(1 1 0)", "termination": "half a plane of Cu2Te2, with CuVTe2 at 2.08 Å beneath it as cut"}, "method": {"name": "r²SCAN+rVV10 on a slab, with HSE06 for the band edges that are marked so", "program": "dft", "known_error": "In our tests on ten faces, ionisation energies were on average 0.4 eV off in HSE06 and 0.8 in r²SCAN, and up to 1.1 and 1.7 too low (MgO), and seven faces' affinities 0.3 and 0.4 eV off on average, and up to 0.9 and 1.2; the surface energy is untested."}, "notes": ["The band edges are the crystal's own, and leave out the face's states in the gap.", "The cut leaves half of one plane on each side, and a face that ends in a whole plane can have very different values.", "The cut breaks 8.3 Cu–Te (2.54 Å) and 4.1 Cu–V (2.92 Å) bonds per nm², for the two new faces together.", "The Cu–V pairs were taken for bonds by their distances alone. Here those atoms are at most weakly bonded to each other, so those pairs are better read as contacts.", "The slab is bare and stoichiometric. A learned potential (PET-OMat) chose its cut and starting positions, from which r²SCAN+rVV10 relaxed it, with its middle held. A reconstruction may have been missed.", "The values leave out spin–orbit coupling.", "The remaining notes are on the crystal's structure and ground state.", "r²SCAN+rVV10 puts Cu's and Ag's filled d levels too high, so such a compound's gap is typically 0.6 to 1.1 eV too narrow, and can close."], "structure": {"cell": {"a": 5.846}, "sites": [["Cu", "3c", 0, 0.5, 0.5], ["V", "1b", 0.5, 0.5, 0.5], ["Te", "4e", 0.2467, 0.2467, 0.2467]], "relaxed_in": "r²SCAN+rVV10", "starting_structure": "a calculated one from the Materials Project", "slab": {"atoms": 40, "thickness_A": 20.7, "surface_cell": {"a": 5.85, "b": 8.27, "gamma": 90.0}}}, "values": {"surface_energy_J_per_m2": 0.74, "ionisation_energy_eV": 4.47, "electron_affinity_eV": 3.74, "ionisation_energy_hse06_eV": 4.68, "electron_affinity_hse06_eV": 3.59, "gap_at_face_eV": 0.6, "empty_surface_states_below_conduction_bottom_eV": 0.13, "tensile_surface_stress_averaged_over_directions_N_per_m": 0.2, "outer_atoms_move_out_from_slab_middle_A": {"Cu": -0.36, "Te": 0.02}}, "ground_state": {"method": "r²SCAN+rVV10", "program": "dft", "energy_above_hull_meV_per_atom": 0, "magnetic_order": "none"}, "run_times": {"this_property": ["The learned potential PET-OMat, first guess at the structure, which DFT may not use (8 atoms): 7 s on 4 vCPUs (AMD EPYC).", "The learned potential PET-OMat, screening and relaxations of candidate slabs, 3 runs (at most 128 atoms): from 56 s (1 face) to 3.8 min (8 faces) on 16 vCPUs (AMD EPYC), summing to 6.2 min.", "r²SCAN+rVV10 single point, 9 runs (cell with vacuum): from 34 s (48 atoms, 16 k-points) to 95 s (48 atoms, 49 k-points) on 16 vCPUs (AMD EPYC), summing to 9.2 min.", "r²SCAN+rVV10 single point, 9 runs: from 14 s (8 atoms, 150 k-points) to 2.0 min (8 atoms, 980 k-points) on 4 vCPUs, summing to 7.2 min.", "r²SCAN+rVV10 single point (48 atoms, 16 k-points, cell with vacuum): 4 s on one H100 GPU.", "r²SCAN+rVV10 relaxation in a fixed cell (48 atoms, 9 k-points, cell with vacuum, 4 steps): 4 s on one H100 GPU.", "r²SCAN+rVV10 relaxation in a fixed cell, 6 runs (cell with vacuum): from 21 s (32 atoms, 9 k-points, 5 steps) to 1.8 min (40 atoms, 12 k-points, 4 steps) on 16 vCPUs, summing to 5.5 min.", "r²SCAN+rVV10 single point with band energies, 3 runs (cell with vacuum): from 89 s (64 atoms, 16 k-points, bands at 10 k-points) to 2.2 min (40 atoms, 20 k-points, bands at 29 k-points) on 16 vCPUs (AMD EPYC), summing to 5.6 min.", "r²SCAN+rVV10 single point with band energies (8 atoms, 5×5×5 k-mesh, bands at 1 k-point): 10 s on 4 vCPUs (AMD EPYC).", "HSE06 single point with band energies (8 atoms, 5×5×5 k-mesh, bands at 4 k-points): 28 s on 16 vCPUs (AMD EPYC).", "HSE06 single point, 4 runs: from 19 s (8 atoms, 5×5×5 k-mesh) to 75 min (48 atoms, 4 k-points, cell with vacuum) on 16 vCPUs (AMD EPYC), summing to 2.1 h.", "Together these used 41 vCPU-hours and 8 s of an H100.", "These runs were for 4 cuts of its faces together."]}}